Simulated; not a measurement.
{"film": "amorphous In–Ga–Sn oxide (In:Ga:Sn = 4:1:1)", "defect": "one added H", "series": "Added H atoms in amorphous In–Ga–Sn oxide (In:Ga:Sn = 4:1:1), from site to site", "method": "Plane-wave PAW DFT in our DFT code, at the one k-point (¼, ¼, ¼) and at the film's own fixed lattice. r²SCAN found the structures, with the middle of a smooth cutoff at 330 eV in the searches and then at 540 eV. HSE06, DD-PBE0 and HISS are single points at those structures, at 510 eV. DD-PBE0 has 1/ε∞ = 0.254 of exact exchange, by the film's calculated ε∞, and HISS is a double range-separated hybrid. An even number of electrons was relaxed without spin, and then tested for a lower magnetic state in r²SCAN, but in the hybrids only at saddles with a narrow gap. \"HSE06, relaxed\" is no single point, but has each structure converged again in HSE06. At each charge DFT relaxed starting structures about the site, and for a full shell that stayed there a learned potential proposed more. The lowest form at the site was taken, which needn't be the lowest in the cell. Where hops were searched, it then settled, step by step, into any lower minimum that it reaches with its electrons kept, either over less than 0.2 eV or, if that minimum is no hop away, by a way no higher than its lowest hop. Values are for the settled form unless they say otherwise. H was searched throughout one sphere, of radius 3.5 Å about an O, so its forms lie at different places. At +1 it's a hydroxyl. At −1 it was searched as H⁻ on metal, and separately as a hydroxyl beside two electrons that metals trap within 4.2 Å of the H, and a level takes the lower of those in each method unless it says otherwise. That second search mostly began by drawing two metals together as the O between them made way, or by making room for a lone pair on any Sn, Sb or Ge. It had no learned potential, hops or settling, so how fast its form arises is unknown, and charge 0 wasn't started from it. A formation energy has the Fermi level at the conduction edge, counts O from ½O₂ and H from ½H₂ at rest, and has Kumagai and Oba's correction for a charge's images. A level (q/q′) is the Fermi level at which those charges tie. Levels are counted from the same method's conduction edge in the perfect cell, with its atoms at rest, so a negative one is in the gap and a positive one in the band. That edge is at Γ, from a 2×2×2 mesh. Electrons that spread over more than a quarter of the atoms are the band's, and give no value. Atoms' shares and charges, lengths and harmonic wavenumbers are r²SCAN's. A free energy adds the ideal gas and three modes for each atom that comes or goes, and no other change in the film's vibrations or edges. To see whether the glass itself had relaxed, each full shell's form was undone, with any missing O put back in the best of up to 25 holes. A form one hop away wasn't, and may include such a gain. It's the end of one of the lowest few hops, and others may end lower. A metal counts as bonded to O and to H within 2.65 and 2.45 Å for In, 2.35 and 2.2 Å for Ga and 2.6 and 2.35 Å for Sn. A bond to O is broken or made if it passes that by 0.15 Å on both sides. Coordinates are in Å from the O, the vacant site, the H or the middle of two H.", "film's_making": "The film is modelled by 6 cubic and periodic cells of 155 atoms, with no surface and no hydrogen of their own. They're fully oxidised (In at +3, Ga at +3, Sn at +4), so no cation dopes them, and they have no carriers. A learned potential cooled each from a melt, at 30 K/ps from 1,900 to 700 K, at no pressure. Its cations began mixed at random, and cells so small can't show whether they would separate. r²SCAN relaxed the cells to zero pressure, though a cube keeps a shear stress, mostly of 1 to 2 GPa, and aged them: it put a vacancy (neutral, and +2) or a proton at each O, or a hydride beside each metal atom, relaxed, undid that and relaxed again, and kept forms that were over 0.04 eV lower with no O–O or metal–metal bond. A wider search can still find lower ones. A sputtered or ALD film isn't made so, and its structure may differ.", "known_errors": "A random sample of defects was repeated, across some tens of amorphous oxides of In or Sn with various other cations. At the same structures, 34 r²SCAN levels differed in VASP by 0.03 eV, and 70 formation energies by 0.05 (root mean squares; 2 and 4% of the gap). From each method's conduction edge, 136 levels lay on average 0.53 eV higher in r²SCAN than in the RPA with G₀W₀'s edge, and 0.38 higher in HSE06 (20 and 14% of G₀W₀'s gap). DD-PBE0's and HISS's differed from the RPA's by 2 and 4% of it (root mean squares), though their gaps are 19 and 23% wider. None of those was a one-electron level, or that of a hydroxyl's own search. At 16 sites in ten oxides with other cations than In, Ga and Zn, about 50% more starts were added to r²SCAN's search for a hydroxyl at −1. Fourteen kept their energy within 0.05 eV. One came out 0.09 eV higher, and one 0.74 lower, which lowers its level by about a third of r²SCAN's gap. The following tests are of the same methods in amorphous In–Ga–Zn oxides. At 34 sites r²SCAN's search was repeated with twice the effort and another seed. Of their 60 forms, 49 kept their energy within 0.05 eV. Seven came out lower, by up to 0.4 eV (about 30% of r²SCAN's gap), and four higher, by up to 0.75. Forms in five compositions were relaxed again in cells eight times as large, in r²SCAN at the lower cutoff and with no new search. Some bare vacancies then gave their electrons to the band, and fell by 0.4 to 1.5 eV (30% of r²SCAN's gap or more), so the small cell can hold forms that a film wouldn't. They were all three neutral ones whose filled level lay within 0.3 eV of the conduction edge, three of 13 from there to 0.7, and seven of nine at +1 within 0.6, but none of 13 deeper forms. With electrons kept at the defect, 39 levels moved by 0.05 eV (root mean square; 4% of that gap), and 81 formation energies by 0.06, but 20 others, in which more than five atoms move over 0.5 Å, by 0.18 (15%). Those tests were made before the hydroxyl was searched at −1. With about twice the starts its energy stayed within 0.05 eV at 17 of 24 sites, fell at six, by up to 0.3 eV (about 25% of r²SCAN's gap), and rose at one, by 0.4. A site then also starts from the whole cell's other minima, which lowered about one in eight, by a median of 0.3 eV and up to 1.2. Others may be missed by as much. In cells eight times as large, 20 forms with two electrons trapped beside one H were relaxed again too. Five of the nine whose filled level lay over r²SCAN's conduction edge or within 0.3 eV of it gave them to the band, but none of 11 deeper ones. With their electrons kept, their levels moved by 0.05 eV (root mean square; 3% of r²SCAN's gap). With the hydroxyl, 13 r²SCAN levels differed in VASP by 0.02 eV (2% of the gap), and 11 lay on average 0.57 eV over the RPA's, HSE06's 0.36 over, DD-PBE0's 0.04 under and HISS's 0.06 over (19, 12, 1 and 2% of G₀W₀'s gap). The correction for images puts its whole charge at the H, which by a model of two point charges lowers its level by about 0.02 eV.", "lab_check": "Nothing that this method gives for defects in this film has been checked against measurements. Against six measured amorphous oxides with Sn or Mg, HSE06's gaps were on average 31% too narrow, and HISS's and DD-PBE0's 12 and 15% off (root mean squares). What follows is of the same method in oxides of In, Ga and Zn alone. We found no measured thermodynamic level or formation energy of this defect in an amorphous film, so those and their trends with composition are unchecked. r²SCAN and HSE06 make H a shallow donor in crystalline ZnO, In₂O₃ and β-Ga₂O₃, as H or muonium is observed to be, while DD-PBE0 and HISS put its (+1/−1) level 0.3 eV under β-Ga₂O₃'s conduction edge. In dense amorphous InGaZnO₄ each method makes the lowest H⁺ stabler than the lowest H⁻ up to the conduction edge, in all eight cells, and in HSE06 no neutral atom was stable at any of 58 sites, as measured carriers and muons imply. A hydroxyl beside two trapped electrons, which was searched after that check, is stabler than the cell's lowest H⁺ at the edge in one of them in DD-PBE0 and HISS, and in none in r²SCAN or HSE06. With no bar set, H⁻'s filled level there (at the 50 or so sites where it stood out from the valence band) was on average 27% shallower in HSE06 than a measured state that grows with H but may be OH's, and 3 to 6% deeper in HISS and DD-PBE0. Five of hydrogen's harmonic wavenumbers in crystalline ZnO and In₂O₃ were 5.3% from measured ones in r²SCAN (root mean square, with the stretches' anharmonicity taken out), which just misses our bar of 5%. HSE06's gap of amorphous InGaZnO₄ is 21% under measured ones, and DD-PBE0's and HISS's are 8 to 9% over.", "cell": {"atoms": "In40 Ga10 Sn10 O95", "side_Å": 12.57, "film's_density_g/cm³": 6.61}, "site": "cell 6, site 113, an O that was chosen at random, apart from its cell's others", "cell's_gap_eV": {"r²SCAN": 1.16, "HSE06": 2.16, "DD-PBE0": 2.89, "HISS": 3.15, "HSE06, relaxed": 2.25}, "calculated_static_permittivity_in_the_correction": 15.8, "charges": [{"charge": "+1", "starting_structures": "58, of which 11 went to another place or bonding", "hydrogen_is": "a hydroxyl", "hydrogen": [{"nearest_O_Å": 0.977, "next_O_Å": 1.81, "between_those_O_Å": 2.66, "nearest_O's_metals": "In at 2.08 Å (6 O), In at 2.10 Å (5 O), In at 2.49 Å (6 O)", "Bader_charge_e": 0.63}], "from_the_chosen_site_Å": 4.22, "film's_change": {"furthest_move": "In by 0.21 Å"}, "atoms_within_3.5_Å_xyz": "H 0.00 0.00 0.00; O -0.17 -0.93 -0.25; O 0.90 1.06 1.16; In 0.01 -2.06 1.51; O 0.53 1.66 -1.92; In 0.21 2.65 -0.06; In -1.93 -1.58 -1.14; In 2.78 0.05 0.86; O 2.66 -0.85 -0.94; O -0.71 -0.52 2.88; In 1.32 -2.15 -1.83; Ga 0.61 0.79 2.97; O -1.89 2.39 -0.82; O -1.87 -0.01 -2.60; O 2.09 -1.79 1.82", "H's_wavenumbers_cm⁻¹": [3493, 806, 745], "formation_energy_eV": {"r²SCAN": -1.25, "HSE06": -1.1, "DD-PBE0": -0.79, "HISS": -0.74, "HSE06, relaxed": -1.06}, "of_which_the_images'_correction_in_r²SCAN_eV": 0.09, "to_add_for_a_free_energy_eV": {"for its H, against 0.05 bar of H₂": {"100 °C": 0.43, "250 °C": 0.55}}}, {"charge": "0", "searched_without": "any start from the hydroxyl beside trapped electrons, which with one electron may be a form too, and the lowest", "starting_structures": "2, of which 2 gave electrons to the conduction band", "no_form": "r²SCAN found none here, and the hybrids weren't tried."}, {"charge": "−1", "searched_as": "H⁻ on metal", "starting_structures": "45, of which 7 went to another place or bonding and 17 gave electrons to the conduction band", "hydrogen_is": "H on metal", "hydrogen": [{"nearest_O_Å": 2.36, "its_metals": "Sn at 1.80 Å (5 O), In at 1.97 Å (6 O)", "Bader_charge_e": -0.41}], "from_the_chosen_site_Å": 2.8, "film's_change": {"furthest_move": "O by 0.67 Å", "move_over_0.5_Å": "2 O", "bonds_made": "1 In–O"}, "atoms_within_3.5_Å_xyz": "H 0.00 0.00 0.00; Sn -0.13 1.28 1.25; In -1.32 -1.46 0.00; O 0.61 -1.49 -1.72; O -1.10 -0.45 2.06; O -0.03 1.43 -1.97; O 1.69 1.96 0.50; O -2.17 -0.23 -1.68; O -1.64 2.26 0.38; O 2.60 -0.63 0.90; Sn -0.51 -0.21 -2.97; O 0.09 -3.02 0.61; In 2.67 -1.10 -1.22; O 1.20 0.88 2.84; In 1.82 2.43 -1.59; In 1.79 -2.43 1.67", "H's_wavenumbers_cm⁻¹": [1606, 1142, 644], "highest_filled_Kohn–Sham_level_with_over_8%_on_H,_where_near_or_over_the_valence_edge_eV": {"r²SCAN": -0.94, "HSE06": -1.76, "DD-PBE0": -2.47, "HISS": -2.6, "HSE06, relaxed": -1.75}, "formation_energy_eV": {"r²SCAN": 1.69, "HSE06": 1.7, "DD-PBE0": 1.38, "HISS": 1.43, "HSE06, relaxed": 1.66}, "of_which_the_images'_correction_in_r²SCAN_eV": 0.09, "to_add_for_a_free_energy_eV": {"for its H, against 0.05 bar of H₂": {"100 °C": 0.33}}}, {"charge": "−1", "searched_as": "a hydroxyl beside two trapped electrons", "starting_structures": "119, of which 77 gave electrons to the conduction band, 12 went to another place or bonding and 5 trapped their charge elsewhere in the film", "hydrogen_is": "a hydroxyl", "hydrogen": [{"nearest_O_Å": 0.971, "next_O_Å": 2.12, "between_those_O_Å": 2.59, "nearest_O's_metals": "Sn at 2.18 Å (7 O), In at 2.28 Å (6 O), In at 2.58 Å (5 O)", "Bader_charge_e": 0.59}], "trapped_electrons": {"of_the_highest_filled_level": "In with 5 O has 19% (and gains 0.54 e), In with 4 O has 18% (and gains 0.47 e)", "closest_of_those_metals": "In–In at 2.73 Å, against 3.19 in the perfect film"}, "from_the_chosen_site_Å": 3.2, "film's_change": {"furthest_move": "O by 2.50 Å", "move_over_0.5_Å": "2 O", "bonds_broken": "2 In–O", "bonds_made": "2 In–O and 1 Sn–O"}, "atoms_within_3.5_Å_xyz": "H 0.00 0.00 0.00; O -0.01 0.35 -0.90; O -1.62 0.86 1.06; O 0.98 -1.03 1.69; Sn -1.88 1.46 -1.06; O -1.62 -2.13 0.02; O 2.64 0.50 0.01; In 1.64 1.90 -1.24; In 0.05 -1.89 -2.18; In 1.57 -2.44 0.02; Ga 2.34 0.22 1.80; In -2.25 -1.06 1.79; O -0.46 2.33 -2.35; O -2.73 -0.10 -2.05", "H's_wavenumbers_cm⁻¹": [3647, 906, 805], "trapped_electrons'_Kohn–Sham_level_eV": {"r²SCAN": -0.1, "HSE06": -0.6, "DD-PBE0": -1.27, "HISS": -1.1, "HSE06, relaxed": -0.79}, "formation_energy_eV": {"r²SCAN": 1.13, "HSE06": 0.99, "DD-PBE0": 0.67, "HISS": 0.79, "HSE06, relaxed": 0.94}, "of_which_the_images'_correction_in_r²SCAN_eV": 0.11, "relaxed_at_+1,_in_r²SCAN_at_the_lower_cutoff": {"over_the_form_given_at_+1_eV": 0.15, "film's_furthest_atom_from_its_first_place_Å": 0.81}}], "level_(+1/−1)_from_the_conduction_edge_eV": {"r²SCAN": 1.19, "HSE06": 1.05, "DD-PBE0": 0.73, "HISS": 0.76, "HSE06, relaxed": 1.0}, "that_level_with_each_form_at_−1_eV": {"searched as H⁻ on metal": {"r²SCAN": 1.47, "HSE06": 1.4, "DD-PBE0": 1.08, "HISS": 1.08, "HSE06, relaxed": 1.36}, "searched as a hydroxyl beside two trapped electrons": {"r²SCAN": 1.19, "HSE06": 1.05, "DD-PBE0": 0.73, "HISS": 0.76, "HSE06, relaxed": 1.0}}, "stable_charge_at_the_conduction_edge,_before_any_hop": {"r²SCAN": "+1", "HSE06": "+1", "DD-PBE0": "+1", "HISS": "+1", "HSE06, relaxed": "+1"}, "those_methods_agree_on_it": true, "notes": ["At charge +1, it settled outside the places or the bonding that were searched, and the values are for where it went.", "In the second form at −1, in r²SCAN, the highest filled level lies over the conduction edge or within 0.3 eV of it, so in a larger cell the band may take its electrons."], "note_on_the_runs": "A run of rough relaxations has up to four, with the time of all and the steps of the longest.", "run_times": ["rough r²SCAN relaxations of a search, in our DFT code, 67 runs (155 to 156 atoms): 57 to 2,317 s each on 4 vCPUs (AMD EPYC, Intel Xeon).", "relaxations with a learned potential, and not DFT, 2 runs (156 atoms): 7 s each on one shared H100.", "r²SCAN relaxation and single point, in our DFT code, 4 runs (155 to 156 atoms): 189 to 302 s each on 8 vCPUs (AMD EPYC, Intel Xeon).", "single points in HSE06, DD-PBE0, HISS, with the search for lower states, in our DFT code, 4 runs (155 to 156 atoms): 41 to 52 s each on one H100.", "HSE06 relaxation and single point, in our DFT code, 4 runs (155 to 156 atoms): 20 to 35 s each on one H100.", "r²SCAN force constants by finite differences, in our DFT code, 3 runs (156 atoms): 223 to 673 s each on 8 vCPUs (AMD EPYC, Intel Xeon).", "the molecule H₂ in each method, in our DFT code (2 atoms): 42 s on one H200.", "single points in r²SCAN, HSE06, DD-PBE0, HISS, with the search for lower states, in our DFT code (155 atoms): 126 s on one H100.", "single points in HSE06, with the search for lower states, in our DFT code (155 atoms): 38 s on one H100."]}